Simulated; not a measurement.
{"formula": "LuCo3B2", "space_group": "P6/mmm", "property": "Bader charges", "method": {"name": "r²SCAN, with Bader's analysis of the density", "program": "our DFT code", "known_error": "In our tests on over 100 crystals, our DFT code's and VASP's mean charges of an element differed by 0.01 e in the median, and by about 0.3 e at most, in perchlorates, where our DFT code's match a calculation with all the electrons."}, "notes": ["A Bader charge is not an oxidation state: in a salt it's usually smaller, and in an alloy it also counts how the atoms share the space.", "Our own script averages the atoms' charges, and gives any maximum of the density on a bond between two like atoms of a non-metal or metalloid to those atoms.", "Electrons between the atoms, as in an electride, count as an atom's unless the density has a maximum there.", "The remaining notes are on the crystal's structure and ground state.", "r²SCAN puts the magnetic metals Cr, Fe and Co too low in energy beside many of their compounds, so one that has been made can seem unstable, most of all where that element is among its competing phases.", "r²SCAN can give a metal moments that are too large, or that the real one lacks, and can choose the wrong order."], "structure": {"cell": {"a": 4.972, "c": 2.929}, "sites": [["Lu", "1a", 0, 0, 0], ["Co", "3g", 0.5, 0, 0.5], ["B", "2c", "1/3", "2/3", 0]], "relaxed_in": "r²SCAN", "starting_structure": "a measured one from the Crystallography Open Database"}, "values": {"mean_charges_e": {"Lu": 1.6, "Co": -0.22, "B": -0.47}, "mean_basin_volumes_Å3": {"Lu": 12.7, "Co": 11.2, "B": 8.3}}, "ground_state": {"method": "r²SCAN", "program": "our DFT code", "energy_above_hull_meV_per_atom": 7, "magnetic_order": "ferrimagnetic", "kind_of_order_is_decided_in_this_method": false}, "run_times": {"this_property": ["Our DFT code, r²SCAN single point with Bader charges (6 atoms, 1,700 k-points, spin-polarised): 36 s on 16 vCPUs (AMD EPYC)."]}}